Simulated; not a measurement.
{"formula": "Ba2Ni2Ga", "space_group": "R-3m", "property": "orbital make-up of the electronic states", "method": {"name": "r²SCAN+rVV10, with Löwdin's projections of the states", "program": "our DFT code", "known_error": "In our tests on 61 crystals, our DFT code and VASP agreed within 0.05 eV on a centre and 1 point on a share nine times in ten, but another choice of orbitals often changes a share by 10 to 60% of itself, and typically moves a centre by 0.1 eV, or by 0.3 for an early metal's d and 0.7 for a metal's p."}, "notes": ["Our DFT code projects the states on free atoms' orbitals, made orthogonal by Löwdin's method, and our own script averages over energy, so counts and shares are approximate.", "A shell's centre is the mean energy of the middle 80% of its filled states, over all its element's atoms, and its marks are the means around their 10% and 90% points. Its count includes its share of the bonds, so a formally empty shell has one too.", "Energies are from the Fermi level, and states are counted down to −12 eV, or −17 for Ba 5p, Ga 4s and Ga 4p. A shell may have gaps between its marks, so its centre is a mean and needn't be a level. Weight in a distant band can pull a mark far out, and the centre too.", "Densities of states are of both spins, and are converged to about 5%, except beside narrow peaks and in dips. Those at the Fermi level are averaged over about 0.1 eV, so beside a steep edge they take in its tail.", "The rest of the states lies in shells that aren't named, such as most elements' outer s, or in no orbital, as between the atoms. Most metals' empty p shells aren't projected on, so their neighbours' counts and shares take in part of that weight.", "The empty d shell of Ba is projected on for the shares, and not for the counts.", "The d shell of Ba is wide enough to take in part of the neighbours' states, so its weight at the Fermi level can be too high.", "These states are calculated without spin–orbit coupling, which would split Ba 5p.", "The remaining notes are on the crystal's structure and ground state.", "r²SCAN+rVV10 can give a metal moments that are too large, or that the real one lacks, and can choose the wrong order."], "caution": "The crystal's structure or ground state is in some doubt; see the notes after the results.", "structure": {"cell": {"a": 4.195, "c": 27.551}, "sites": [["Ba", "6c", 0, 0, 0.4268], ["Ni", "6c", 0, 0, 0.32], ["Ga", "3a", 0, 0, 0]], "relaxed_in": "r²SCAN+rVV10", "starting_structure": "a calculated one from the Alexandria database"}, "values": {"filled_shells": {"Ba 5p": {"electrons_per_atom": 6.0, "centre_eV": -14.21, "lower_mark_eV": -14.5, "upper_mark_eV": -14.0}, "Ni 3d": {"electrons_per_atom": 9.0, "centre_eV": -1.76, "lower_mark_eV": -2.9, "upper_mark_eV": -0.8}, "Ga 4s": {"electrons_per_atom": 1.4, "centre_eV": -6.88, "lower_mark_eV": -8.1, "upper_mark_eV": -2.9}, "Ga 4p": {"electrons_per_atom": 2.9, "centre_eV": -2.71, "lower_mark_eV": -5.8, "upper_mark_eV": -0.5}}, "states_at_the_fermi_level_per_eV_per_atom": 0.77, "mean_states_per_eV_per_atom_in_ranges_from_the_fermi_level": {"−1.5 to 0 eV": 1.24, "−0.3 to 0 eV": 0.82, "0 to 0.3 eV": 0.7, "0 to 1.5 eV": 0.86}, "shares_at_the_fermi_level_percent": {"Ba 5d": 40, "Ni 3d": 31, "Ga 4p": 13, "Ga 4s": 1, "the rest": 15}, "states_at_the_fermi_level_per_eV_per_atom_of_its_element": {"Ba 5d": 0.77, "Ni 3d": 0.6, "Ga 4s": 0.036, "Ga 4p": 0.49}}, "ground_state": {"method": "r²SCAN+rVV10", "program": "our DFT code", "energy_above_hull_meV_per_atom": 0, "magnetic_order": "ferromagnetic", "kind_of_order_is_decided_in_this_method": false}, "notes_on_the_results": {"notes": ["Within 1.5 eV of the Fermi level the density of states, per eV and atom and averaged over about 0.1 eV, is highest (2.62) at −1.00 eV. It stays above half of that from −1.18 to −0.83 eV. Within 1.5 eV of the Fermi level it is lowest (0.54) at the upper end of that range.", "The remaining notes are on the crystal's structure and ground state.", "The magnetic order is undecided, since a rougher run with opposed spins, which are slight within the atomic spheres, ended near or below parallel spins and wasn't followed up."]}, "run_times": {"this_property": ["Our DFT code, r²SCAN+rVV10 single point with density of states, 4 runs (5 atoms, 18×18×18 k-mesh for the density of states, spin-polarised): from 68 s (10×10×10 k-mesh) to 2.0 min (15×15×15 k-mesh) on 16 vCPUs (AMD EPYC), summing to 6.2 min.", "Of these, the runs added for the analysis of the shells (methods run: r²SCAN+rVV10) used 48 vCPU-minutes.", "Of these, the runs added for the analysis of the Fermi level (methods run: r²SCAN+rVV10) used 51 vCPU-minutes.", "A calculation may also rest on runs that weren't added for it."]}}